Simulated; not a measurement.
{"formula": "BaCoP", "space_group": "P4/nmm", "property": "magnetocrystalline anisotropy and orbital moments", "method": {"name": "r²SCAN with spin–orbit coupling, in the projected form, by second variation, summed by tetrahedra", "program": "dft", "known_error": "On 20 ferromagnetic metals in our tests, given their measured structures and orders, it had the measured easy direction for 16 and the anisotropy constant within a factor of two for 10, but another order can reverse its sign. r²SCAN has no unique form for spins that can tilt. On 60 random magnets with small cells, in the DFT code but with smearing, older PAW data and coarser k-meshes, the spin–orbit part in its multicollinear form, which we trust less, differed from the projected form's by a median of 21%, and had the other sign for 6. In the projected form, second variation came within 10% of self-consistent runs for 56 of the 58 of those that had both."}, "notes": ["The anisotropy is for 0 K, and includes the dipolar energy. We haven't tested the orbital moments against measurements.", "The remaining notes are on the crystal's structure and ground state.", "r²SCAN puts the magnetic metals Cr, Fe and Co too low in energy beside many of their compounds, so one that has been made can seem unstable, most of all where that element is among its competing phases.", "r²SCAN+rVV10 can give a metal moments that are too large, or that the real one lacks, and can choose the wrong order."], "caution": "The crystal's structure or ground state is in some doubt; see the notes after the results.", "values": {"anisotropy_constant_MJ_per_m3": -0.14, "anisotropy_energy_meV_per_magnetic_atom": -0.062, "easy_plane_at_right_angles_to": "c", "direction_is_clear_of_the_k_point_error": true, "orbital_moments_μB": {"spins along c": {"Co": 0.012}, "spins along a": {"Co": 0.009}}}, "structure": {"origin_choice": 2, "cell": {"a": 3.862, "c": 9.831}, "sites": [["Ba", "2c", 0.25, 0.25, 0.2836], ["Co", "2a", 0.75, 0.25, 0], ["P", "2c", 0.25, 0.25, 0.8891]], "relaxed_in": "r²SCAN+rVV10", "starting_structure": "a calculated one from the Alexandria database"}, "ground_state": {"method": "r²SCAN+rVV10", "program": "dft", "energy_above_hull_meV_per_atom": 74, "magnetic_order": "antiferromagnetic", "kind_of_order_is_decided_in_this_method": false}, "notes_on_the_results": {"notes": ["In the calculated order, spins are parallel out to 8.64 Å, and opposed in all of the Co–Co pairs at 9.83 Å and in none at 9.85 Å. The real crystal's pattern can be another.", "Spin–orbit coupling is added to the collinear state by second variation. In r²SCAN the spin moments within atomic spheres are Co ±0.62 μB.", "The spins lie in the plane at right angles to c. Along c they cost 0.062 meV per magnetic atom more, so K = −0.135 MJ/m³, to within about 0.005 from the k-points and how they are summed.", "In meV per magnetic atom, the energy along a less that along c is made of −0.057 from spin–orbit coupling in second variation with smearing, +0.001 from removing the smearing and −0.006 from the dipolar fields between the atoms (without a sample's shape). Half the change in each element's spin–orbit energy is Ba −0.003, Co −0.054, P +0.002. That splits what two elements cause together equally between them, and would add up to the first part if second order were exact.", "Orbital moments are means over a site's atoms, projected on orthogonalised (Löwdin) atomic orbitals, in second variation, and positive where parallel to the atom's spin.", "The dipolar part is summed over the spin density of the run without spin–orbit coupling. It leaves out each atom's field on itself, taking an atom to be all the points that lie nearest to it.", "In its projected form, r²SCAN sees the spin density only along the direction that is being tested, so a tilt of the spins away from that direction has no exchange field.", "The finest k-mesh has 1,296 points. The directions' energies are summed on it by tetrahedra, which have no smearing but converge more slowly with the k-mesh. The density, the spin and orbital moments and the elements' shares have a Gaussian smearing of 0.1 eV. The PAW data and the cutoff, of 561 eV, are the defaults of the DFT code.", "The remaining notes are on the crystal's structure and ground state.", "Another structure of this formula, one from OQMD in space group Cmce, lies 32 meV per atom below the crystal.", "The magnetic order is undecided, since the lowest states are too close to rank with confidence."]}, "run_times": {"this_property": ["r²SCAN single point (12 atoms, 162 k-points, spin-polarised): 31 s on 4 vCPUs (Intel Xeon).", "NumPy and SciPy, dipolar sum over the spin density: 8 s on 4 vCPUs (Intel Xeon).", "r²SCAN single point with force-theorem magnetic anisotropy, continued from the converged state, 2 runs (12 atoms, 162 k-points, spin-polarised): 1.7 min and 4.9 min (1,296-point k-mesh for the non-self-consistent bands) on 4 vCPUs (Intel Xeon).", "Together these used 29 vCPU-minutes."]}}